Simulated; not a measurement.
{"material": "4 layers of MoSe₂, stacked as AbA BcB CbC BaB", "series": ["4 layers of MoSe₂: the stacking changes"], "method": "Plane-wave PAW DFT in VASP, with static nuclei and a dipole correction, for a free-standing stack. It's relaxed in r²SCAN+rVV10 at 380 eV and 12×12 k-points, and again in each of rev-vdW-DF2, optB86b-vdW and LDA, on that method's own lattice. The lattice is the lone layer's. HSE06-D3(BJ) gives single points on the r²SCAN+rVV10 structures, at 350 eV and 6×6 k-points. Levels are generalised Kohn–Sham ones, on the mesh and the lines of symmetry, or for HSE06 on its mesh and at the main method's edges and valleys. Spin–orbit coupling is left out unless it's named, and starts with spin were tried in r²SCAN+rVV10. Each layer's type of structure is assumed, and it may never have been made in that form. The stacking is chosen, and keeps its threefold symmetry. It needn't be the lowest. The FFT grids are set by hand, so that compared runs share them, and VASP warns wherever one is under its accurate size.", "definitions": "A stacking's letters are its planes' sites from the bottom, with capitals for the anions and a space between layers. Two layers are parallel if the sites run the same way from the first plane of each to its second. The binding energy is against the layers alone on the same lattice, per area of one interface, and a spacing is between the facing planes of atoms. The potential's step is the electrostatic potential in the vacuum above less that below, and so is positive where the dipole points up. An electron's vacuum level is that much higher below than above. The polarisation is the dipole per area, which is ε₀ times the step. The moved electrons are those that cross the middle of a gap as the layers are put together.", "known_errors": ["Against measurements, r²SCAN+rVV10's mean absolute error, as a share of their mean, is 16% for the steps of BN's and four dichalcogenides' parallel stacks of 2 to 6 layers (chiefly Wang et al., arXiv:2108.07659, and Cao et al., arXiv:2407.20303; 14 values, mostly too low; 18% in changes between like cases, with 13 of 16 the right way; mark met); 0.3% for hexagonal layers' lattice constants, against their bulk crystals' (11 values, mostly too high; 2.2% in changes between like cases, with 53 of 53 the right way; mark met); 1.6% for the distances between layers' middles, against their bulk crystals' (13 values, mostly too high; 3.4% in changes between like cases, with 67 of 67 the right way; mark met). The marks are our own, and were set beforehand.", "r²SCAN+rVV10's steps are 10% off measured ones in bilayers and 20% in thicker stacks, for BN and dichalcogenides. It puts MoS₂'s above those of WS₂, MoSe₂ and WSe₂, where the one study of all four puts it lowest.", "The LDA has no long-range dispersion. Its binding energies in an early sample of bilayers differ from r²SCAN+rVV10's by 34% (144 cases, mostly below, and 50% at worst).", "Band edges and gaps weren't checked against measurements. These methods' gaps, HSE06's included, are usually under a free layer's quasiparticle gap."], "layers": [{"layer": "MoSe₂", "structure": "trigonal prismatic (H)", "r²SCAN+rVV10": {"own_lattice_constant_A": 3.302, "strain_percent": 0.0, "size_of_its_own_step_V": 0.0}}], "each_layer_against_the_one_below": ["parallel", "antiparallel", "parallel"], "lattice_constant_A": {"r²SCAN+rVV10": 3.302, "rev-vdW-DF2": 3.294, "optB86b-vdW": 3.291, "LDA": 3.244}, "binding_energy_meV_per_A2": {"r²SCAN+rVV10": 21.84, "LDA": 13.12}, "spacings_from_the_bottom_A": {"r²SCAN+rVV10": [3.254, 3.249, 3.255], "rev-vdW-DF2": [3.154, 3.164, 3.155], "optB86b-vdW": [3.166, 3.174, 3.167], "LDA": [3.041, 3.051, 3.043]}, "potential's_step_mV": {"r²SCAN+rVV10": -97.6, "rev-vdW-DF2": -109.8, "optB86b-vdW": -105.0, "LDA": -138.6, "HSE06-D3(BJ)": -94.1}, "methods_agree_on_its_sign": "yes", "polarisation_pC_per_m": {"r²SCAN+rVV10": -0.864, "rev-vdW-DF2": -0.972, "optB86b-vdW": -0.93, "LDA": -1.227, "HSE06-D3(BJ)": -0.833}, "rise_of_the_mean_potential_at_the_atoms_from_each_layer_to_the_next_mV": {"r²SCAN+rVV10": [-39.7, -1.8, -54.2], "rev-vdW-DF2": [-42.8, -2.4, -61.9], "rev-vdW-DF2 with spin–orbit coupling": [-43.0, -2.5, -61.6], "optB86b-vdW": [-41.4, -2.4, -58.6], "LDA": [-52.2, -3.5, -79.0], "HSE06": [-38.1, -1.4, -53.0]}, "electrons_moved_up_across_each_gap_1e12_per_cm2": {"r²SCAN+rVV10": [1.4, -0.02, 1.56]}, "gap_eV": {"r²SCAN+rVV10": 1.124, "rev-vdW-DF2": 0.935, "rev-vdW-DF2 with spin–orbit coupling": 0.922, "optB86b-vdW": 0.96, "LDA": 0.845, "HSE06": 1.542}, "valence_and_conduction_edges_against_the_vacuum_above_eV": {"r²SCAN+rVV10": [-5.297, -4.173], "rev-vdW-DF2": [-5.295, -4.36], "rev-vdW-DF2 with spin–orbit coupling": [-5.279, -4.357], "optB86b-vdW": [-5.258, -4.298], "LDA": [-5.262, -4.417], "HSE06": [-5.494, -3.953]}, "their_places": {"r²SCAN+rVV10": ["Γ, with 7%, 34%, 44% and 15% on the layers from the bottom", "0.56 of the way from Γ to K, with 19%, 38%, 34% and 9% on the layers from the bottom"], "rev-vdW-DF2 with spin–orbit coupling": ["Γ, with 6%, 32%, 45% and 16% on the layers from the bottom", "0.56 of the way from Γ to K, with 22%, 40%, 30% and 8% on the layers from the bottom"], "HSE06": ["Γ, with 7%, 35%, 44% and 14% on the layers from the bottom", "0.56 of the way from Γ to K, with 18%, 38%, 34% and 9% on the layers from the bottom"]}, "r²SCAN+rVV10_structure": {"cell_A": [[2.8598, -1.6511, 0.0], [2.8598, 1.6511, 0.0], [0.0, 0.0, 37.0]], "fractional_positions": {"Se": "0.0000 0.0000 0.1886; 0.0000 0.0000 0.2783; 0.3333 0.3333 0.3663; 0.3333 0.3333 0.4561; 0.6667 0.6667 0.5439; 0.6667 0.6667 0.6337; 0.3333 0.3333 0.7217; 0.3333 0.3333 0.8115", "Mo": "0.3333 0.3333 0.2334; 0.6667 0.6667 0.4112; 0.3333 0.3333 0.5888; 0.0000 0.0000 0.7666"}}, "run_times": ["r²SCAN+rVV10 relaxation in VASP, 3 runs (3 atoms): 43 to 107 s each on 8 vCPUs (AMD EPYC).", "r²SCAN+rVV10 relaxation in VASP (12 atoms): 586 s on 16 vCPUs (AMD EPYC).", "r²SCAN+rVV10 single point and bands in VASP (12 atoms): 214 s on 32 vCPUs (AMD EPYC).", "rev-vdW-DF2 relaxation in VASP, 3 runs (3 to 12 atoms): 55 to 648 s each on 8 vCPUs (AMD EPYC).", "rev-vdW-DF2 single point and bands in VASP (12 atoms): 137 s on 16 vCPUs (AMD EPYC).", "rev-vdW-DF2 single point and bands with spin–orbit coupling in VASP (12 atoms): 883 s on 32 vCPUs (AMD EPYC).", "optB86b-vdW relaxation in VASP, 3 runs (3 to 12 atoms): 57 to 561 s each on 8 vCPUs (AMD EPYC).", "optB86b-vdW single point and bands in VASP (12 atoms): 149 s on 16 vCPUs (AMD EPYC).", "LDA relaxation in VASP, 3 runs (3 to 12 atoms): 30 to 420 s each on 8 vCPUs (AMD EPYC).", "LDA single point and bands in VASP (12 atoms): 246 s on 16 vCPUs (Intel Xeon).", "r²SCAN+rVV10 single points with spin in VASP (12 atoms): 929 s on 16 vCPUs (AMD EPYC).", "r²SCAN+rVV10 single points of the layers, together and alone, in VASP (12 atoms): 434 s on 16 vCPUs (AMD EPYC).", "HSE06-D3(BJ) single point in VASP (12 atoms): 699 s on 32 vCPUs (AMD EPYC)."]}